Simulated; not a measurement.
{"formula": "Zr3Ti2Zn3", "space_group": "Immm", "property": "electric field gradients and quadrupole couplings", "method": {"name": "r²SCAN", "program": "dft", "known_error": "In our tests on 74 crystals, none a known magnet or with a U, 83 quadrupole couplings lay typically 10% from the measured ones, but small ones can be far off, and in four salts with nearly degenerate d orbitals Fe's Mössbauer splittings were mostly 1.6 to 3 times too large."}, "notes": ["The gradients are for atoms at rest. Vzz is the tensor's principal value of largest size. A coupling is the size of eQVzz/h, for the isotope's tabulated quadrupole moment Q (Stone, IAEA, INDC(NDS)-0833, 2021). A site's number counts its element's sites in the structure's order.", "The gradients are those of the magnetic state, whose order, uneven filling of the orbitals or slight distortion can give a site a gradient or an asymmetry that the structure's symmetry forbids. Where it makes a site's atoms differ, the largest is given. An NQR line leaves out the hyperfine field of that order, which would split it.", "The remaining notes are on the crystal's structure and ground state.", "r²SCAN can give a metal moments that are too large, or that the real one lacks, and can choose the wrong order."], "caution": "Some of these results are doubtful; see the notes after them.", "values": {"sites": {"Zr1": {"Vzz_1e21_V_per_m2": -0.37, "asymmetry": 0.06, "isotope": "91Zr", "quadrupole_coupling_size_MHz": 1.56, "highest_NQR_line_MHz": 0.469}, "Zr2": {"Vzz_1e21_V_per_m2": -2.5, "asymmetry": 0.63, "isotope": "91Zr", "quadrupole_coupling_size_MHz": 10.7, "highest_NQR_line_MHz": 3.0}, "Ti": {"Vzz_1e21_V_per_m2": 1.22, "asymmetry": 0.4, "isotope": "49Ti", "quadrupole_coupling_size_MHz": 7.3, "highest_NQR_line_MHz": 1.54}, "Zn1": {"Vzz_1e21_V_per_m2": 0.71, "asymmetry": 0.61, "Vzz_axis": "along a", "isotope": "67Zn", "quadrupole_coupling_size_MHz": 2.08, "highest_NQR_line_MHz": 0.588}, "Zn2": {"Vzz_1e21_V_per_m2": -0.71, "asymmetry": 0.06, "Vzz_axis": "along b", "isotope": "67Zn", "quadrupole_coupling_size_MHz": 2.1, "highest_NQR_line_MHz": 0.63}}}, "structure": {"cell": {"a": 3.32, "b": 4.63, "c": 18.993}, "sites": [["Zr", "2a", 0, 0, 0], ["Zr", "4j", 0.5, 0, 0.3752], ["Ti", "4i", 0, 0, 0.2427], ["Zn", "2c", 0.5, 0.5, 0], ["Zn", "4j", 0.5, 0, 0.1284]], "relaxed_in": "r²SCAN", "starting_structure": "a calculated one from the Alexandria database"}, "ground_state": {"method": "r²SCAN", "program": "dft", "energy_above_hull_meV_per_atom": 34, "magnetic_order": "ferromagnetic", "kind_of_order_is_decided_in_this_method": false}, "notes_on_the_results": {"notes": ["At Zr1, Zr2 and Ti, a coarser mesh of k-points may change the gradient by up to a quarter, or by 0.04 × 10²¹ V/m² where it is small.", "The remaining notes are on the crystal's structure and ground state.", "The magnetic order is undecided, since the lowest states are too close to rank with confidence."]}, "run_times": {"this_property": ["r²SCAN single point with electric field gradients, 2 runs (8 atoms, spin-polarised): 50 s (1,280 k-points) and 90 s (3,125 k-points) on 16 vCPUs (AMD EPYC)."]}}